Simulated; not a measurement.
{"formula": "LiMgPtGe", "space_group": "F-43m", "property": "orbital make-up of the electronic states", "method": {"name": "r²SCAN, with Löwdin's projections of the states", "program": "our DFT code", "known_error": "In our tests on 61 crystals, our DFT code and VASP agreed within 0.05 eV on a centre and 1 point on a share nine times in ten, but another choice of orbitals often changes a share by 10 to 60% of itself, and typically moves a centre by 0.1 eV, or by 0.3 for an early metal's d and 0.7 for a metal's p."}, "notes": ["Our DFT code projects the states on free atoms' orbitals, made orthogonal by Löwdin's method, and our own script averages over energy, so counts and shares are approximate.", "A shell's centre is the mean energy of the middle 80% of its filled states, over all its element's atoms, and its marks are the means around their 10% and 90% points. Its count includes its share of the bonds, so a formally empty shell has one too.", "Energies are from the Fermi level, and states are counted down to −12 eV, or −17 for Ge 4s and Ge 4p. A shell may have gaps between its marks, so its centre is a mean and needn't be a level. Weight in a distant band can pull a mark far out, and the centre too.", "Densities of states are of both spins, and are converged to about 5%, except beside narrow peaks and in dips. Those at the Fermi level are averaged over about 0.1 eV, so beside a steep edge they take in its tail.", "The rest of the states lies in shells that aren't named, such as most elements' outer s, or in no orbital, as between the atoms. Most metals' empty p shells aren't projected on, so their neighbours' counts and shares take in part of that weight.", "These states are calculated without spin–orbit coupling, which would split Pt 5d."], "values": {"filled_shells": {"Pt 5d": {"electrons_per_atom": 9.2, "centre_eV": -3.69, "lower_mark_eV": -5.1, "upper_mark_eV": -1.9}, "Ge 4s": {"electrons_per_atom": 1.6, "centre_eV": -9.1, "lower_mark_eV": -10.4, "upper_mark_eV": -3.1}, "Ge 4p": {"electrons_per_atom": 3.6, "centre_eV": -3.51, "lower_mark_eV": -6.0, "upper_mark_eV": -0.6}}, "states_at_the_fermi_level_per_eV_per_atom": 0.28, "mean_states_per_eV_per_atom_in_ranges_from_the_fermi_level": {"−1.5 to 0 eV": 0.35, "−0.3 to 0 eV": 0.3, "0 to 0.3 eV": 0.27, "0 to 1.5 eV": 0.15}, "shares_at_the_fermi_level_percent": {"Ge 4p": 51, "Pt 5d": 22, "Ge 4s": 5, "the rest": 22}, "states_at_the_fermi_level_per_eV_per_atom_of_its_element": {"Pt 5d": 0.25, "Ge 4s": 0.059, "Ge 4p": 0.58}}, "structure": {"cell": {"a": 6.196}, "sites": [["Li", "4a", 0, 0, 0], ["Mg", "4c", 0.25, 0.25, 0.25], ["Pt", "4b", 0.5, 0.5, 0.5], ["Ge", "4d", 0.75, 0.75, 0.75]], "relaxed_in": "r²SCAN", "starting_structure": "a calculated one from the Open Quantum Materials Database"}, "ground_state": {"method": "r²SCAN", "program": "our DFT code", "energy_above_hull_meV_per_atom": 0, "magnetic_order": "none"}, "notes_on_the_results": {"notes": ["Within 1.5 eV of the Fermi level the density of states, per eV and atom and averaged over about 0.1 eV, is highest (0.41) at −1.15 eV. Within 1.5 eV of the Fermi level it is lowest (0.065) at the upper end of that range."]}, "run_times": {"this_property": ["Our DFT code, r²SCAN single point with density of states (4 atoms, 10×10×10 k-mesh, 18×18×18 k-mesh for the density of states): 24 s on 4 vCPUs (Intel Xeon)."]}}